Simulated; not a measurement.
{"formula": "YAg2In", "space_group": "Fm-3m", "property": "vacancy", "of": {"defect": "Ag vacancy", "charge": 0}, "method": {"name": "r²SCAN supercell, relaxed in a fixed cell", "program": "dft", "known_error": "In 25 pure metals the vacancy's energy was 0.3 eV from the measured one on average and up to 1.1 eV off; no alloy or metallic compound was checked, and of magnetic compounds only two oxides, whose O vacancies were 0.3 and 0.9 eV too high."}, "notes": ["It is in a supercell of 48 atoms that repeats every 9.8 Å.", "In the compound the chemical potential of Ag is at most its element's, and wherever it is lower, the vacancy costs less by as much."], "structure": {"cell": {"a": 6.952}, "sites": [["Y", "4a", 0, 0, 0], ["Ag", "8c", 0.25, 0.25, 0.25], ["In", "4b", 0.5, 0.5, 0.5]], "relaxed_in": "r²SCAN", "starting_structure": "a measured one from the Crystallography Open Database"}, "values": {"formation_energy_with_its_atom_put_in_its_element_eV": 0.44, "the_same_with_no_atom_moved_eV": 0.63, "element_as": "fcc Ag (space group Fm-3m)", "change_of_net_moment_muB": 0.0}, "ground_state": {"method": "r²SCAN", "program": "dft", "energy_above_hull_meV_per_atom": 0, "magnetic_order": "none"}, "notes_on_the_results": {"notes": ["Relaxing moves the nearest atoms: 4 Y by 0.19 Å inwards; 4 In by 0.03 Å outwards; 6 Ag by 0.03 Å outwards on average.", "A learned potential (PET-OMat) gave DFT its first guess, and found no other low minimum by pushing the atoms around this vacancy."]}, "run_times": {"this_property": ["The learned potential PET-OMat, relaxations of a supercell with a vacancy (47 atoms, 1 defect position): 25 s on 16 vCPUs (AMD EPYC).", "r²SCAN relaxation in a fixed cell, 2 runs (18 k-points, 4 steps): 38 s (47 atoms) and 40 s (48 atoms) on 16 vCPUs (AMD EPYC).", "r²SCAN single point, 4 runs (47 atoms): from 24 s (18 k-points) to 2.1 min (144 k-points) on 16 vCPUs (AMD EPYC), summing to 4.3 min.", "r²SCAN single point, 2 runs (4 atoms): 5 s (6×6×6 k-mesh) and 7 s (12×12×12 k-mesh) on 4 vCPUs (AMD EPYC).", "Together these used 97 vCPU-minutes.", "Its runs, timed or not, include those on the perfect crystal, but not any shared ones behind its element's energy."]}}